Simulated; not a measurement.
{"formula": "Cs4YI7", "space_group": "C2/m", "property": "electric field gradients and quadrupole couplings", "method": {"name": "r²SCAN+rVV10", "program": "dft", "known_error": "In our tests on 74 crystals, 83 quadrupole couplings of various elements lay typically 10% from the measured ones, and within 25% four times in five, though small ones can be far off."}, "notes": ["The gradients are for atoms at rest. Vzz is the tensor's principal value of largest size. A coupling is the size of eQVzz/h, for the isotope's tabulated quadrupole moment Q (Stone, IAEA, INDC(NDS)-0833, 2021). A site's number counts its element's sites in the structure's order.", "Spin–orbit coupling is left out, which can move the gradients at and beside I. In our tests it moved some heavy elements' by next to nothing, and Bi's in Bi₂Se₃ by over half.", "The remaining notes are on the crystal's structure and ground state.", "The gap of a halide in r²SCAN+rVV10 is typically 25 to 35% too narrow, by our tests.", "With spin–orbit coupling a gap in r²SCAN+rVV10 is usually too narrow, so it needn't be nearer the real one than the gap without."], "values": {"sites": {"Cs1": {"Vzz_1e21_V_per_m2": -5.12, "asymmetry": 0.68, "isotope": "133Cs", "quadrupole_coupling_size_MHz": 0.424, "highest_NQR_line_MHz": 0.086}, "Cs2": {"Vzz_1e21_V_per_m2": 4.69, "asymmetry": 0.36, "isotope": "133Cs", "quadrupole_coupling_size_MHz": 0.389, "highest_NQR_line_MHz": 0.082}, "Y": {"Vzz_1e21_V_per_m2": 7.91, "asymmetry": 0.47}, "I1": {"Vzz_1e21_V_per_m2": 24.7, "asymmetry": 0.04, "Vzz_axis": "along b (towards a neighbouring Y)", "isotope": "127I", "quadrupole_coupling_size_MHz": 411, "highest_NQR_line_MHz": 123}, "I2": {"Vzz_1e21_V_per_m2": 10.4, "asymmetry": 0.57, "Vzz_axis": "towards a neighbouring Y", "isotope": "127I", "quadrupole_coupling_size_MHz": 173, "highest_NQR_line_MHz": 49.1}, "I3": {"Vzz_1e21_V_per_m2": 13.0, "asymmetry": 0.62, "Vzz_axis": "towards a neighbouring Y", "isotope": "127I", "quadrupole_coupling_size_MHz": 217, "highest_NQR_line_MHz": 61.0}, "I4": {"Vzz_1e21_V_per_m2": 2.17, "asymmetry": 0.73, "Vzz_axis": "towards a neighbouring Cs", "isotope": "127I", "quadrupole_coupling_size_MHz": 36.2, "highest_NQR_line_MHz": 10.0}}}, "structure": {"cell": {"a": 18.865, "b": 6.127, "c": 12.707, "beta": 122.89}, "sites": [["Cs", "4i", 0.2743, 0, 0.6749], ["Cs", "4i", 0.4248, 0, 0.232], ["Y", "2a", 0, 0, 0], ["I", "2b", 0, 0.5, 0], ["I", "4i", 0.0752, 0, 0.2747], ["I", "4i", 0.1721, 0, 0.0375], ["I", "4i", 0.3609, 0, 0.4603]], "relaxed_in": "r²SCAN+rVV10", "starting_structure": "a calculated one from the Alexandria database"}, "ground_state": {"method": "r²SCAN+rVV10", "program": "dft", "energy_above_hull_meV_per_atom": 66, "magnetic_order": "none"}, "notes_on_the_results": {"notes": ["By Löwdin's projections, I1's p orbital along the axis of Vzz holds 1.68 electrons, and the two across it 1.81 each on average; I2's p orbital along the axis of Vzz holds 1.73 electrons, and the two across it 1.79 each on average; I3's p orbital along the axis of Vzz holds 1.73 electrons, and the two across it 1.83 each on average. These counts move charge from anions to cations, so they compare only between sites with like neighbours, and to about 0.03 electron. In our tests an imbalance of under 0.2 electron followed the gradient poorly."]}, "run_times": {"this_property": ["r²SCAN+rVV10 single point with electric field gradients (12 atoms, 72 k-points): 29 s on 16 vCPUs (Intel Xeon).", "r²SCAN+rVV10 single point (12 atoms, 72 k-points): 22 s on 16 vCPUs (Intel Xeon).", "Together these used 14 vCPU-minutes."]}}